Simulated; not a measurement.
{"formula": "Ca4C3S", "space_group": "P1", "property": "plasma frequency and Fermi velocity", "method": {"name": "r²SCAN", "program": "The DFT code and BoltzTraP2 26.3.1", "known_error": "In our tests on 28 metals, its plasma frequencies missed the measured ones by 13% in the median and were mostly too high, most of all in the magnets Fe and FeSn, at 1.7 and 2.6 times the measured."}, "notes": ["BoltzTraP2 interpolated the bands from 14501 irreducible k-points. The sums over the Fermi surface are at 300 K, without spin–orbit coupling. The plasma frequency is Drude's, unscreened. All electrons are taken to have one mean free path λ, which isn't calculated. Correlations that make electrons heavier are left out."], "caution": "Some of these results are doubtful; see the notes after them.", "structure": {"cell": {"a": 3.886, "b": 5.46, "c": 7.667, "alpha": 84.39, "beta": 89.79, "gamma": 83.2}, "sites": [["Ca", "1a", 0, 0, 0], ["Ca", "1a", 0.0132, 0.0935, 0.4714], ["Ca", "1a", 0.5481, 0.5345, 0.7891], ["Ca", "1a", 0.5825, 0.6265, 0.273], ["C", "1a", 0.1158, 0.5197, 0.0499], ["C", "1a", 0.2924, 0.3166, 0.1327], ["C", "1a", 0.4697, 0.1167, 0.2182], ["S", "1a", 0.5114, 0.0418, 0.7393]], "relaxed_in": "r²SCAN", "starting_structure": "a calculated one from the Open Quantum Materials Database"}, "values": {"plasma_frequency_eV": 0.26, "rms_fermi_velocity_1e5_m_per_s": 1.57, "resistivity_times_mean_free_path_1e-16_ohm_m2": null, "lowest_plasma_frequency_eV": 0.13, "highest_plasma_frequency_eV": 0.39, "resistivity_times_mean_free_path_along_best_axis_1e-16_ohm_m2": 601, "resistivity_times_mean_free_path_along_worst_axis_1e-16_ohm_m2": null}, "ground_state": {"method": "r²SCAN", "program": "dft", "energy_above_hull_meV_per_atom": 100, "magnetic_order": "none"}, "notes_on_the_results": {"notes": ["The plasma frequency is 0.39 eV at 23° from [110], 0.20 at 30° from [1−11] and 0.13 at 6° from [1−1−1], with a root mean square of 0.26. On their own k-mesh, these sums have 0.021 states per eV and atom at the Fermi level.", "The resistivity times λ is 601 × 10⁻¹⁶ Ω m² at 24° from [110], 1700 at 31° from [1−11] and 3800 at 5° from [1−1−1], with a harmonic mean of 1200. A product of over 999 isn't given as a value, since it is only rough, and the k-mesh's noise can make it far too low.", "A plasma frequency under 0.2 eV may be mostly the k-mesh's noise.", "In this method it has few carriers, whose number rests on a slight overlap of the bands, so these figures are only rough.", "The remaining notes are on the crystal's structure and ground state.", "The ground state's bands, in r²SCAN, touch or overlap only slightly, and that functional can close a real gap."]}, "run_times": {"this_property": ["r²SCAN single point with band energies, 13 runs (8 atoms, 140 k-points): from 7 s (bands at 320 k-points) to 63 s (bands at 2,623 k-points) on 16 vCPUs, summing to 5.9 min.", "BoltzTraP2, band interpolation and Boltzmann transport, 3 runs (8 atoms, 2 bands): from 2 s (242 irreducible k-points) to 10 s (1,756 irreducible k-points) on 4 vCPUs (Intel Xeon), summing to 15 s.", "BoltzTraP2, band interpolation and Boltzmann transport, 2 runs (8 atoms, 2 bands): 68 s (5,245 irreducible k-points) and 13 min (14,501 irreducible k-points) on 32 vCPUs (AMD EPYC).", "Together these used 9.1 vCPU-hours."]}}